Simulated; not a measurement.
{"material": "amorphous SiO₂/largely crystalline HfO₂ with an oxide layer of 75% Tc and 25% Zr", "family": "dipole layers between amorphous silica and largely crystalline hafnia", "design": {"dopant": "Tc", "codopant": "Zr", "share": 25}, "added_cations_1e14_per_cm2": {"Tc": 5.44, "Zr": 1.81}, "method": "Learned potentials made this structure. NEP89 quenched the two films, and PET-MAD relaxed them, and then, with every mass set to 25 u, melted the middle of the stack at 5000 K, held it at 3200 K for 4.5 ps, cooled it to 1400 K in 9 ps and then to 100 K, and relaxed it. r²SCAN at 500 eV (PAW, Γ point, dipole correction) then relaxed it for up to 12 steps, towards 0.12 eV/Å. Atoms tagged 0 stayed where the potentials put them, and those tagged 2 moved as one body. The undoped stacks' and crystalline oxides' values were calculated beforehand in the DFT code, with the same PAW files. A threshold shift is the vacuum step of a blank, which is the same stack with a layer of HfO₂, less this stack's. In trials with Tc alone, no chain of bonds joined the silica to the hafnia in 8 of 11 cells. The shift of such a cell is that of two separate faces with the oxide between them, and not of a bonded gate stack.", "check_against_measurements": "This method missed its check: for six elements, differences between mean shifts were 0.32 V off, where 0.25 was allowed and predicting no change gives 0.44. That supports a large change's direction, and not its size. The other quantities are unchecked. No measured shift was compared for Tc. No measured shift was compared for Zr.", "limits": "There is no silicon channel, gate metal or fixed charge, and the layer was put at the interface by hand. The potentials have no explicit long-range electrostatics. PET-MAD's energies favour large dipoles more than r²SCAN's do, so it probably exaggerates differences between layers. The slab's free faces can set its gap. The melt's height is fixed by an assumed volume for each oxide, which the added thickness mostly repeats.", "note": "This is one small glass. Its step scatters from glass to glass by 0.6 to 1.2 V, depending on the layer, so only the mean of many is a prediction. A state's shares are as the DFT code divides it among the atoms, and another division would give other shares.", "zero_of_the_shifts": "The blank only adds HfO₂ to HfO₂, which should shift nothing, yet its vacuum step lies 0.26 ± 0.05 V from that of the stack with no layer, for an unknown cause. So the zero of these shifts is unsure by about that much, and those from the blank were mostly more negative than the measured ones. This layer's mean shift is negative from the blank and positive from the stack with no layer, so the calculation doesn't show which way it moves a threshold.", "left_out_of_the_mean_because": "the gap was under 0.2 eV", "r2SCAN": {"vacuum_step_hafnia_less_silica_eV": -2.327, "slab_gap_eV": 0.014, "highest_filled_state_shares": {"O": 0.97, "Si": 0.03, "Hf": 0.0, "Zr": 0.0, "Tc": 0.0}, "lowest_empty_state_shares": {"O": 0.41, "Si": 0.0, "Hf": 0.04, "Zr": 0.0, "Tc": 0.55}, "threshold_shift_V": 0.988, "largest_force_left_eV_per_angstrom": 0.395, "dopants": {"Tc": {"effective_coordination_number": 4.57, "oxygen_bond_angstrom": 1.772, "share_of_its_oxygens_on_Si": 0.03, "share_of_its_oxygens_on_Hf": 0.45}, "Zr": {"effective_coordination_number": 5.08, "oxygen_bond_angstrom": 2.052, "share_of_its_oxygens_on_Si": 0.27, "share_of_its_oxygens_on_Hf": 0.09}}, "Si_O_Si_bridges": 45, "oxygens_on_one_Si": 6, "O_O_bonds": 0}, "structure_from_the_learned_potentials": {"cell_angstrom": [10.5, 10.5, 32.0], "elements": "O Si O O O O Si O O O Si O O O Si O O Si O Si O Si O O O Si O Si Si O Si Si O O O O Si O O O O O Si O O O O O Si Si Si Si O O O O O O O O Si O O Si Si Si O O Si O Si O Hf O O O Hf Hf Hf O O O Hf Hf O O O Hf Hf O O Hf O O O O Hf O O Hf Hf Hf O O O O O O Hf O Hf O O O O O Hf O Hf Hf O Hf O Hf O O O O O O Hf O Hf O O O O O Hf Hf O O O O O Zr O O O Tc O O O O O O O Tc O Zr O O Tc Tc O O O O O O Tc O Tc O O O O", "tags": "101011110110010110111010100010111101110000100001001010100100000101101100222222211122122112121111122112221122211121212121212121212211221212111211111111111111111111111111111111111", "positions_angstrom": [[5.347, 0.903, 13.465], [9.276, 6.598, 8.97], [1.696, 10.495, 10.944], [2.996, 5.014, 5.252], [8.324, 3.353, 10.254], [8.019, 8.873, 11.883], [0.582, 3.587, 12.744], [10.225, 10.09, 12.572], [1.563, 6.036, 6.984], [8.781, 6.052, 10.43], [1.044, 0.489, 12.338], [9.256, 2.443, 7.537], [2.486, 1.594, 8.977], [6.09, 8.924, 13.685], [8.118, 1.306, 7.426], [8.532, 0.85, 11.076], [3.11, 4.261, 14.643], [5.619, 5.34, 8.524], [1.933, 4.401, 12.313], [2.954, 0.426, 10.017], [7.907, 0.332, 13.612], [3.418, 9.474, 7.507], [9.295, 5.688, 15.739], [8.483, 7.932, 8.451], [4.039, 2.865, 12.565], [4.455, 5.193, 5.955], [5.246, 6.572, 5.593], [1.819, 4.564, 6.32], [4.962, 1.657, 12.079], [4.248, 5.209, 7.613], [3.386, 4.252, 13.034], [8.522, 4.641, 11.218], [0.799, 9.862, 16.73], [7.095, 4.828, 12.007], [0.328, 7.123, 8.916], [6.014, 7.193, 11.677], [8.674, 10.307, 12.277], [2.171, 7.089, 15.058], [0.644, 3.569, 8.824], [4.739, 2.2, 7.67], [10.146, 8.079, 6.542], [4.772, 8.794, 6.931], [6.941, 7.994, 12.687], [6.522, 4.073, 8.004], [7.016, 1.912, 6.392], [3.622, 9.763, 9.109], [6.17, 6.789, 8.051], [6.254, 2.113, 11.226], [5.922, 2.996, 6.913], [5.887, 7.631, 6.678], [7.582, 1.911, 10.316], [8.675, 8.676, 7.026], [4.11, 0.748, 11.092], [8.685, 10.321, 7.074], [9.742, 4.341, 12.243], [0.257, 4.085, 6.217], [2.465, 3.141, 6.841], [7.721, 6.899, 13.669], [2.119, 8.528, 7.36], [7.323, 1.287, 8.841], [10.026, 3.853, 7.67], [3.101, 0.407, 6.774], [5.366, 3.873, 5.653], [5.723, 5.606, 11.607], [0.922, 7.451, 7.422], [6.431, 10.442, 14.173], [4.47, 5.365, 12.598], [9.201, 5.213, 8.071], [1.839, 3.606, 15.444], [5.324, 5.241, 10.089], [3.167, 1.871, 7.522], [7.318, 8.254, 6.188], [9.769, 2.429, 25.218], [8.414, 9.433, 26.678], [3.163, 5.929, 26.688], [8.413, 5.928, 26.68], [9.781, 5.928, 25.211], [7.112, 4.176, 26.317], [9.781, 9.43, 25.209], [8.27, 2.494, 21.036], [7.126, 9.514, 22.624], [6.626, 4.414, 21.071], [1.867, 7.678, 26.318], [7.118, 7.679, 26.309], [1.692, 5.939, 22.85], [8.355, 0.693, 24.728], [5.964, 2.431, 26.746], [10.325, 2.582, 21.071], [8.101, 7.69, 22.613], [3.105, 4.171, 24.737], [10.024, 7.644, 17.64], [1.859, 0.681, 26.325], [6.905, 3.393, 16.039], [4.335, 9.406, 23.059], [6.828, 2.585, 23.054], [8.581, 4.471, 17.973], [5.559, 9.303, 21.289], [0.711, 2.429, 26.748], [5.634, 4.176, 24.933], [5.595, 2.739, 21.413], [2.75, 4.03, 22.615], [4.529, 5.929, 25.216], [0.385, 4.176, 24.935], [5.973, 5.934, 26.738], [9.412, 4.673, 20.97], [9.544, 2.584, 23.118], [3.118, 7.681, 24.734], [5.633, 0.683, 24.933], [4.517, 2.43, 25.225], [1.14, 4.222, 21.436], [2.992, 0.615, 22.614], [4.195, 6.009, 23.164], [5.974, 9.427, 26.739], [6.992, 5.961, 22.995], [5.644, 7.68, 24.922], [9.811, 0.573, 21.318], [7.112, 0.682, 26.317], [6.246, 0.817, 21.184], [4.528, 9.431, 25.217], [0.13, 9.226, 21.404], [3.155, 2.432, 26.706], [2.885, 7.694, 22.614], [8.356, 4.17, 24.729], [8.132, 4.183, 22.552], [0.722, 5.932, 26.742], [1.746, 9.538, 22.613], [3.163, 9.432, 26.69], [4.192, 2.37, 22.983], [0.385, 0.683, 24.934], [3.104, 0.693, 24.739], [5.487, 6.007, 21.603], [0.465, 9.708, 19.324], [1.86, 4.176, 26.324], [8.406, 2.431, 26.697], [8.919, 10.248, 16.742], [0.396, 7.68, 24.925], [9.616, 5.911, 23.037], [8.369, 7.681, 24.724], [8.027, 0.957, 22.477], [0.115, 4.544, 18.258], [9.577, 9.2, 23.112], [0.721, 9.426, 26.741], [4.137, 4.343, 21.263], [5.896, 3.843, 18.53], [1.741, 2.068, 22.152], [2.201, 0.182, 15.608], [8.423, 9.426, 18.933], [7.803, 1.743, 18.142], [0.602, 5.879, 19.607], [4.206, 0.647, 19.013], [2.272, 2.105, 15.907], [4.873, 6.735, 15.555], [5.359, 1.213, 17.794], [5.485, 9.686, 19.112], [4.141, 2.194, 19.828], [9.49, 7.526, 21.122], [6.688, 7.598, 21.048], [7.255, 3.346, 17.674], [2.817, 0.348, 18.125], [7.041, 10.326, 17.619], [3.753, 10.449, 20.783], [9.823, 8.238, 14.879], [3.47, 7.53, 16.04], [8.609, 7.144, 15.236], [4.202, 7.614, 21.131], [7.548, 7.807, 16.404], [1.41, 7.564, 21.168], [3.698, 9.338, 15.901], [1.928, 0.207, 13.676], [6.397, 10.482, 15.767], [0.327, 5.967, 21.462], [1.362, 4.426, 16.753], [9.968, 9.307, 17.917], [3.114, 7.134, 17.642], [0.292, 2.865, 19.128], [0.597, 3.532, 14.382], [0.657, 2.06, 12.215]]}, "structure_after_r2SCAN": {"cell_angstrom": [10.5, 10.5, 32.0], "elements": "O Si O O O O Si O O O Si O O O Si O O Si O Si O Si O O O Si O Si Si O Si Si O O O O Si O O O O O Si O O O O O Si Si Si Si O O O O O O O O Si O O Si Si Si O O Si O Si O Hf O O O Hf Hf Hf O O O Hf Hf O O O Hf Hf O O Hf O O O O Hf O O Hf Hf Hf O O O O O O Hf O Hf O O O O O Hf O Hf Hf O Hf O Hf O O O O O O Hf O Hf O O O O O Hf Hf O O O O O Zr O O O Tc O O O O O O O Tc O Zr O O Tc Tc O O O O O O Tc O Tc O O O O", "tags": "101011110110010110111010100010111101110000100001001010100100000101101100222222211122122112121111122112221122211121212121212121212211221212111211111111111111111111111111111111111", "positions_angstrom": [[5.321, 1.202, 13.495], [9.276, 6.598, 8.97], [1.769, 10.559, 10.992], [2.996, 5.014, 5.252], [8.355, 3.426, 10.249], [8.251, 8.984, 11.852], [0.675, 3.756, 12.705], [10.348, 10.319, 12.705], [1.563, 6.036, 6.984], [8.789, 6.101, 10.436], [1.173, 0.675, 12.357], [9.256, 2.443, 7.537], [2.486, 1.594, 8.977], [6.104, 9.239, 13.358], [8.118, 1.306, 7.426], [8.783, 0.918, 10.904], [3.276, 4.345, 14.508], [5.619, 5.34, 8.524], [1.991, 4.61, 12.249], [3.001, 0.454, 10.017], [7.926, 0.616, 13.352], [3.418, 9.474, 7.507], [9.093, 5.822, 15.681], [8.483, 7.932, 8.451], [4.155, 3.131, 12.277], [4.455, 5.193, 5.955], [5.246, 6.572, 5.593], [1.819, 4.564, 6.32], [5.015, 1.816, 11.999], [4.248, 5.209, 7.613], [3.476, 4.455, 12.898], [8.546, 4.698, 11.23], [1.401, 9.794, 16.531], [7.13, 4.927, 12.03], [0.328, 7.123, 8.916], [6.171, 7.331, 11.512], [8.846, 10.466, 12.185], [2.656, 7.272, 14.656], [0.644, 3.569, 8.824], [4.739, 2.2, 7.67], [10.146, 8.079, 6.542], [4.772, 8.794, 6.931], [7.014, 8.211, 12.525], [6.522, 4.073, 8.004], [7.016, 1.912, 6.392], [3.622, 9.763, 9.109], [6.17, 6.789, 8.051], [6.41, 2.064, 11.241], [5.922, 2.996, 6.913], [5.887, 7.631, 6.678], [7.699, 1.944, 10.275], [8.675, 8.676, 7.026], [4.177, 0.841, 11.058], [8.685, 10.321, 7.074], [9.781, 4.433, 12.245], [0.257, 4.085, 6.217], [2.465, 3.141, 6.841], [7.639, 7.167, 13.672], [2.119, 8.528, 7.36], [7.323, 1.287, 8.841], [10.026, 3.853, 7.67], [3.101, 0.407, 6.774], [5.366, 3.873, 5.653], [5.803, 5.75, 11.568], [0.922, 7.451, 7.422], [6.495, 10.695, 13.979], [4.532, 5.628, 12.555], [9.201, 5.213, 8.071], [1.98, 3.842, 15.369], [5.37, 5.267, 10.095], [3.167, 1.871, 7.522], [7.318, 8.254, 6.188], [10.771, 2.957, 24.991], [9.416, 9.961, 26.452], [4.165, 6.457, 26.461], [9.416, 6.457, 26.453], [10.784, 6.456, 24.984], [8.114, 4.704, 26.09], [10.784, 9.958, 24.983], [9.277, 3.027, 20.759], [8.157, 10.058, 22.351], [7.664, 4.989, 20.844], [2.869, 8.207, 26.091], [8.121, 8.208, 26.083], [2.729, 6.504, 22.632], [9.357, 1.221, 24.501], [6.966, 2.959, 26.519], [11.342, 3.028, 20.873], [9.111, 8.196, 22.396], [4.108, 4.7, 24.51], [10.626, 7.602, 17.62], [2.861, 1.209, 26.098], [7.453, 3.68, 16.172], [5.363, 9.939, 22.834], [7.803, 3.149, 22.749], [9.285, 4.588, 17.977], [6.561, 9.807, 21.047], [1.713, 2.957, 26.521], [6.636, 4.705, 24.706], [6.6, 3.295, 21.069], [3.806, 4.589, 22.402], [5.531, 6.458, 24.989], [1.388, 4.705, 24.708], [6.976, 6.462, 26.511], [10.409, 5.309, 20.602], [10.508, 3.105, 22.872], [4.12, 8.209, 24.507], [6.635, 1.211, 24.707], [5.519, 2.959, 24.998], [2.011, 4.7, 21.477], [4.018, 1.153, 22.401], [5.175, 6.47, 22.93], [6.977, 9.956, 26.513], [7.978, 6.489, 22.802], [6.646, 8.209, 24.695], [10.775, 1.058, 21.073], [8.114, 1.21, 26.09], [7.168, 1.344, 20.908], [5.531, 9.959, 24.991], [1.136, 9.748, 21.231], [4.157, 2.96, 26.479], [3.905, 8.264, 22.403], [9.358, 4.698, 24.502], [9.151, 4.736, 22.294], [1.724, 6.461, 26.515], [2.753, 10.098, 22.441], [4.165, 9.96, 26.463], [5.18, 2.919, 22.726], [1.387, 1.212, 24.708], [4.106, 1.221, 24.512], [6.503, 6.528, 21.391], [1.136, 9.881, 19.066], [2.863, 4.704, 26.097], [9.408, 2.959, 26.47], [9.554, 10.204, 16.484], [1.398, 8.208, 24.698], [10.59, 6.416, 22.815], [9.371, 8.21, 24.497], [8.978, 1.513, 22.229], [0.753, 5.148, 18.294], [10.591, 9.686, 22.895], [1.723, 9.955, 26.514], [5.122, 4.871, 20.969], [6.822, 3.735, 18.848], [2.739, 2.513, 21.842], [2.624, 0.475, 15.525], [9.082, 9.537, 18.718], [8.717, 1.791, 17.814], [1.885, 6.354, 19.489], [5.017, 1.055, 18.805], [2.354, 2.372, 15.964], [5.318, 6.962, 15.339], [6.182, 1.567, 17.59], [6.312, 10.06, 18.907], [4.815, 2.571, 19.594], [10.52, 8.007, 20.906], [7.706, 8.109, 20.842], [8.041, 3.396, 17.702], [3.632, 0.664, 17.913], [7.692, 10.404, 17.256], [4.66, 10.826, 20.553], [9.956, 8.211, 14.761], [3.876, 7.759, 15.711], [8.606, 7.339, 15.184], [5.214, 8.123, 20.933], [7.769, 8.193, 16.451], [2.434, 8.143, 20.982], [4.11, 9.56, 15.575], [2.149, 0.499, 13.652], [6.722, 10.629, 15.56], [1.392, 6.5, 21.236], [1.578, 4.868, 16.554], [10.594, 9.314, 17.774], [3.437, 7.381, 17.296], [1.29, 3.459, 18.987], [0.717, 3.714, 14.339], [0.799, 2.238, 12.164]]}, "run_times": ["melt and quench of 2 cells with the learned potential PET-MAD, 64 runs (177 atoms): 2,389 to 5,946 s each on 4 vCPUs (AMD EPYC, Intel Xeon).", "r²SCAN relaxation, 128 runs (177 atoms): 175 to 1,146 s each on 16 vCPUs (AMD EPYC, Intel Xeon).", "HSE06 single point, 2 runs (177 atoms): 829 to 1,433 s each on 16 vCPUs (AMD EPYC, Intel Xeon)."]}